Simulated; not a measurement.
{"formula": "Rb7H5Se", "space_group": "Cmcm", "property": "electric field gradients and quadrupole couplings", "method": {"name": "r²SCAN+rVV10", "program": "dft", "known_error": "In our tests on 74 crystals, 83 quadrupole couplings of various elements lay typically 10% from the measured ones, and within 25% four times in five, though small ones can be far off."}, "notes": ["The gradients are for atoms at rest. Vzz is the tensor's principal value of largest size. A coupling is the size of eQVzz/h, for the isotope's tabulated quadrupole moment Q (Stone, IAEA, INDC(NDS)-0833, 2021). A site's number counts its element's sites in the structure's order.", "Our tests had no ²H.", "The remaining notes are on the crystal's structure and ground state.", "The gap in r²SCAN+rVV10 is typically 20 to 30% too narrow, by our tests."], "caution": "Some of these results are doubtful; see the notes after them.", "values": {"sites": {"Rb1": {"Vzz_1e21_V_per_m2": 3.64, "asymmetry": 0.46, "Vzz_axis": "along a", "isotope": "87Rb", "quadrupole_coupling_size_MHz": 11.8, "highest_NQR_line_MHz": 6.09}, "Rb2": {"Vzz_1e21_V_per_m2": -2.02, "asymmetry": 0.86, "Vzz_axis": "along a", "isotope": "87Rb", "quadrupole_coupling_size_MHz": 6.54, "highest_NQR_line_MHz": 3.65}, "Rb3": {"Vzz_1e21_V_per_m2": 6.21, "asymmetry": 0.09, "Vzz_axis": "at 28° to the line to its nearest atom, an H", "isotope": "87Rb", "quadrupole_coupling_size_MHz": 20.1, "highest_NQR_line_MHz": 10.0}, "Rb4": {"Vzz_1e21_V_per_m2": 2.63, "asymmetry": 0.49, "Vzz_axis": "at 86° to the line to its nearest atom, an H", "isotope": "87Rb", "quadrupole_coupling_size_MHz": 8.5, "highest_NQR_line_MHz": 4.41}, "H1": {"Vzz_1e21_V_per_m2": 0.021, "asymmetry": 0.2, "isotope": "2H", "quadrupole_coupling_size_MHz": 0.0014, "highest_NQR_line_MHz": 0.0011}, "H2": {"Vzz_1e21_V_per_m2": 0.051, "asymmetry": 0.35, "isotope": "2H", "quadrupole_coupling_size_MHz": 0.0036, "highest_NQR_line_MHz": 0.003}, "H3": {"Vzz_1e21_V_per_m2": -0.026, "asymmetry": 0.96, "isotope": "2H", "quadrupole_coupling_size_MHz": 0.0018, "highest_NQR_line_MHz": 0.0018}, "Se": {"Vzz_1e21_V_per_m2": -8.49, "asymmetry": 0.07}}}, "structure": {"cell": {"a": 4.474, "b": 13.671, "c": 24.968}, "sites": [["Rb", "4c", 0, 0.4738, 0.25], ["Rb", "8f", 0, 0.0959, 0.611], ["Rb", "8f", 0, 0.182, 0.1708], ["Rb", "8f", 0, 0.3664, 0.5337], ["H", "4a", 0, 0, 0], ["H", "8f", 0, 0.2732, 0.0701], ["H", "8f", 0, 0.4587, 0.6401], ["Se", "4c", 0, 0.7982, 0.25]], "relaxed_in": "r²SCAN+rVV10", "starting_structure": "a calculated one from the Alexandria database"}, "ground_state": {"method": "r²SCAN+rVV10", "program": "dft", "energy_above_hull_meV_per_atom": 26, "magnetic_order": "none"}, "notes_on_the_results": {"notes": ["Where the asymmetry is near 1, Vzz's sign and axis say little."]}, "run_times": {"this_property": ["r²SCAN+rVV10 single point with electric field gradients (26 atoms, 48 k-points): 54 s on 16 vCPUs (Intel Xeon)."]}}